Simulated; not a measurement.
{"formula": "Sr2AgIn3Al4", "space_group": "P-4m2", "property": "electric field gradients and quadrupole couplings", "method": {"name": "r²SCAN", "program": "dft", "known_error": "In our tests on 74 crystals, 83 quadrupole couplings of various elements lay typically 10% from the measured ones, and within 25% four times in five, though small ones can be far off."}, "notes": ["The gradients are for atoms at rest. Vzz is the tensor's principal value of largest size. A coupling is the size of eQVzz/h, for the isotope's tabulated quadrupole moment Q (Stone, IAEA, INDC(NDS)-0833, 2021). A site's number counts its element's sites in the structure's order.", "Spin–orbit coupling is left out, which can move the gradients at and beside In. In our tests it moved some heavy elements' by next to nothing, and Bi's in Bi₂Se₃ by over half."], "caution": "Some of these results are doubtful; see the notes after them.", "values": {"sites": {"Sr": {"Vzz_1e21_V_per_m2": -1.68, "asymmetry": 0.97, "isotope": "87Sr", "quadrupole_coupling_size_MHz": 12.4, "highest_NQR_line_MHz": 1.89}, "Ag": {"Vzz_1e21_V_per_m2": -5.46, "asymmetry": 0.0}, "In1": {"Vzz_1e21_V_per_m2": -8.52, "asymmetry": 0.0, "isotope": "115In", "quadrupole_coupling_size_MHz": 159, "highest_NQR_line_MHz": 26.5}, "In2": {"Vzz_1e21_V_per_m2": -5.48, "asymmetry": 0.15, "isotope": "115In", "quadrupole_coupling_size_MHz": 102, "highest_NQR_line_MHz": 17.0}, "Al1": {"Vzz_1e21_V_per_m2": -1.57, "asymmetry": 0.0, "Vzz_axis": "along c", "isotope": "27Al", "quadrupole_coupling_size_MHz": 5.58, "highest_NQR_line_MHz": 1.67}, "Al2": {"Vzz_1e21_V_per_m2": -1.74, "asymmetry": 0.0, "Vzz_axis": "along c", "isotope": "27Al", "quadrupole_coupling_size_MHz": 6.18, "highest_NQR_line_MHz": 1.85}, "Al3": {"Vzz_1e21_V_per_m2": -0.03}}}, "structure": {"cell": {"a": 4.532, "c": 11.796}, "sites": [["Sr", "2g", 0, 0.5, 0.2442], ["Ag", "1a", 0, 0, 0], ["In", "1b", 0.5, 0.5, 0], ["In", "2g", 0, 0.5, 0.64], ["Al", "1c", 0.5, 0.5, 0.5], ["Al", "1d", 0, 0, 0.5], ["Al", "2g", 0, 0.5, 0.8699]], "relaxed_in": "r²SCAN", "starting_structure": "a calculated one from the Alexandria database"}, "ground_state": {"method": "r²SCAN", "program": "dft", "energy_above_hull_meV_per_atom": 61, "magnetic_order": "none"}, "notes_on_the_results": {"notes": ["At Al3, a coarser mesh of k-points changes the gradient by 76%.", "By Löwdin's projections, Al1's p orbital along the axis of Vzz holds 0.76 electrons, and the two across it 0.63 each on average; Al2's p orbital along the axis of Vzz holds 0.76 electrons, and the two across it 0.62 each on average; Al3's p orbital along the axis of Vzz holds 0.74 electrons, and the two across it 0.80 each on average. These counts move charge from anions to cations, so they compare only between sites with like neighbours, and to about 0.03 electron. In our tests an imbalance of under 0.2 electron followed the gradient poorly.", "At Sr, Ag, In1 and In2, a coarser mesh of k-points may change the gradient by up to a quarter, or by 0.04 × 10²¹ V/m² where it is small.", "At Al3 the asymmetry comes out as 0.88, with Vzz along c (towards a neighbouring In), and 27Al's coupling and highest NQR line as 0.11 and 0.03 MHz. Only Vzz is given as a value, and it shows only that the gradient is near zero, since in a metal so small a one may be mostly the k-mesh's noise.", "Where the asymmetry is near 1, Vzz's sign and axis say little."]}, "run_times": {"this_property": ["r²SCAN single point with electric field gradients, 2 runs (10 atoms): 12 s (1,620 k-points) and 12 s (768 k-points) on 16 vCPUs (AMD EPYC).", "r²SCAN single point (10 atoms, 384 k-points): 29 s on 4 vCPUs (AMD EPYC).", "Together these used 8.3 vCPU-minutes."]}}